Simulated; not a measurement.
{"series": "the dangling bonds of one stack, in a stack of Al₂O₃ on cation-terminated In₀.₅Ga₀.₅As(001)", "what_changes": "its site", "about": "These values are gathered from the members' own records, and the series may have further members that aren't given here. A pair of members is compared in the methods that have both. The methods disagree on it if two put it in opposite orders, each by more than any stated margin, and it's otherwise too close to tell if one is within that margin. Signs are counted likewise. A percentage is null where the mean size is within the margin. Agreement between methods doesn't show that they're right.", "quantities": [{"quantity": "the level +1/0, in eV over the valence edge of In₀.₅Ga₀.₅As", "methods_and_checks": ["Plane-wave PAW DFT, with waves that fade out about a cutoff of 510 eV and end at 561, the one k-point (¼, ¼, ¼) and 0.01 eV of Gaussian smearing. The meta-GGA r²SCAN and the screened hybrid HSE06 each relaxed all the atoms, at a fixed lattice. Each cell is a periodic stack of 200 to 350 atoms or so, and a charge's images are corrected for in a model of layered dielectrics. Each charge has the lowest form that a search found near that site with the charge kept at the defect. Where a level lies outside the stack's gap, one of its charges is only metastable, and may lie several eV over a form that gives its carrier to the bands. A layer's band edges are calculated apart, in the same functional on a k-mesh, and lined up by the potential at its inner atoms. They are the bulk material's, and lack a thin layer's confinement, though a monolayer's are those of the lone sheet. A crystal's have r²SCAN's shift from spin–orbit coupling, which nothing else has, and a glass's lie in the tails of its bands. Against 10 measured levels of dangling bonds at Si and SiC under SiO₂, HSE06 was 0.58 eV off on average (28% of the gap). That failed our check, as it did no better between like cases than predicting no change. On Si its +1/0 levels were on average 0.31 eV too low (28%), and its 0/−1 levels 0.13 eV too high (12%). On SiC those of a C adatom over a second-layer C, which may not be the measured centre, were 2.01 eV too high (62%). Against 46 measured levels of main-group defects in bulk crystals, placed in the middle of such stacks' channels, HSE06 gave a value for 43, and was 0.13 eV off on average (7% of the gap). That missed our marks, but beat predicting no change between like cases. Against 24 measured levels of transition metals placed likewise, HSE06 was 0.18 eV off on average (13% of the gap). That passed our check. Against 9 measured levels in insulators, which are less surely assigned, HSE06 gave a value for 7, and was 0.54 eV off on average (8% of the insulator's calculated gap), mostly too low. That missed our marks, but beat predicting no change between like cases. Against 36 measured valence offsets at insulators, HSE06 was 0.73 eV off on average (36% of their size), mostly too low. That missed our marks, but beat predicting no change between like cases. HSE06's isotropic hyperfine couplings were a median of 22% from 9 measured ones. That missed our marks, but beat predicting no change between like cases. On Al₂O₃ on cation-terminated In₀.₅Ga₀.₅As(001): The disorder of so small a cell leaves a built-in field of about 0.5 V/nm in the film, in HSE06, which shifts its levels with depth."], "members": [{"member": "a dangling bond on Ga, backed by two As and one O, 0.3 Å into the In₀.₅Ga₀.₅As from interface 2, the lower cation-terminated (001) face of In₀.₅Ga₀.₅As under Al₂O₃ (at H122)", "note": "In HSE06 these two charges are never the lowest together.", "HSE06": 1.17, "HISS": 1.4, "TASK": 1.05, "r²SCAN": 0.87}, {"member": "a dangling bond on Ga, backed by two As and one O, 0.4 Å into the In₀.₅Ga₀.₅As from interface 1, the upper cation-terminated (001) face of In₀.₅Ga₀.₅As under Al₂O₃ (at H114)", "HSE06": 0.85, "HISS": 1.01, "TASK": 0.64, "r²SCAN": 0.56}], "agreement": {"margin": 0.05, "HISS against HSE06": {"on_each_member's_sign": {"agree": 2, "disagree": 0}, "on_each_pair's_order": {"agree": 1, "disagree": 0}, "mean_difference": 0.195, "mean_absolute_difference_as_percent_of_the_mean_size": 19.3, "mean_absolute_difference_in_changes_between_members_as_percent_of_their_mean_size": 21.9}, "TASK against HSE06": {"on_each_member's_sign": {"agree": 2, "disagree": 0}, "on_each_pair's_order": {"agree": 1, "disagree": 0}, "mean_difference": -0.165, "mean_absolute_difference_as_percent_of_the_mean_size": 16.3, "mean_absolute_difference_in_changes_between_members_as_percent_of_their_mean_size": 28.1}, "r²SCAN against HSE06": {"on_each_member's_sign": {"agree": 2, "disagree": 0}, "on_each_pair's_order": {"agree": 1, "disagree": 0}, "mean_difference": -0.295, "mean_absolute_difference_as_percent_of_the_mean_size": 29.2, "mean_absolute_difference_in_changes_between_members_as_percent_of_their_mean_size": 3.1}}}, {"quantity": "the level 0/−1, in eV over the valence edge of In₀.₅Ga₀.₅As", "methods_and_checks": ["Plane-wave PAW DFT, with waves that fade out about a cutoff of 510 eV and end at 561, the one k-point (¼, ¼, ¼) and 0.01 eV of Gaussian smearing. The meta-GGA r²SCAN and the screened hybrid HSE06 each relaxed all the atoms, at a fixed lattice. Each cell is a periodic stack of 200 to 350 atoms or so, and a charge's images are corrected for in a model of layered dielectrics. Each charge has the lowest form that a search found near that site with the charge kept at the defect. Where a level lies outside the stack's gap, one of its charges is only metastable, and may lie several eV over a form that gives its carrier to the bands. A layer's band edges are calculated apart, in the same functional on a k-mesh, and lined up by the potential at its inner atoms. They are the bulk material's, and lack a thin layer's confinement, though a monolayer's are those of the lone sheet. A crystal's have r²SCAN's shift from spin–orbit coupling, which nothing else has, and a glass's lie in the tails of its bands. Against 10 measured levels of dangling bonds at Si and SiC under SiO₂, HSE06 was 0.58 eV off on average (28% of the gap). That failed our check, as it did no better between like cases than predicting no change. On Si its +1/0 levels were on average 0.31 eV too low (28%), and its 0/−1 levels 0.13 eV too high (12%). On SiC those of a C adatom over a second-layer C, which may not be the measured centre, were 2.01 eV too high (62%). Against 46 measured levels of main-group defects in bulk crystals, placed in the middle of such stacks' channels, HSE06 gave a value for 43, and was 0.13 eV off on average (7% of the gap). That missed our marks, but beat predicting no change between like cases. Against 24 measured levels of transition metals placed likewise, HSE06 was 0.18 eV off on average (13% of the gap). That passed our check. Against 9 measured levels in insulators, which are less surely assigned, HSE06 gave a value for 7, and was 0.54 eV off on average (8% of the insulator's calculated gap), mostly too low. That missed our marks, but beat predicting no change between like cases. Against 36 measured valence offsets at insulators, HSE06 was 0.73 eV off on average (36% of their size), mostly too low. That missed our marks, but beat predicting no change between like cases. HSE06's isotropic hyperfine couplings were a median of 22% from 9 measured ones. That missed our marks, but beat predicting no change between like cases. On Al₂O₃ on cation-terminated In₀.₅Ga₀.₅As(001): The disorder of so small a cell leaves a built-in field of about 0.5 V/nm in the film, in HSE06, which shifts its levels with depth."], "members": [{"member": "a dangling bond on Ga, backed by two As and one O, 0.3 Å into the In₀.₅Ga₀.₅As from interface 2, the lower cation-terminated (001) face of In₀.₅Ga₀.₅As under Al₂O₃ (at H122)", "note": "In HSE06 these two charges are never the lowest together.", "HSE06": 0.91, "HISS": 1.18, "TASK": 1.01, "r²SCAN": 0.69}, {"member": "a dangling bond on Ga, backed by two As and one O, 0.4 Å into the In₀.₅Ga₀.₅As from interface 1, the upper cation-terminated (001) face of In₀.₅Ga₀.₅As under Al₂O₃ (at H114)", "HSE06": 0.95, "HISS": 1.18, "TASK": 0.98, "r²SCAN": 0.73}], "agreement": {"margin": 0.05, "HISS against HSE06": {"on_each_member's_sign": {"agree": 2, "disagree": 0}, "on_each_pair's_order": {"agree": 0, "disagree": 0, "too_close_to_tell": 1}, "mean_difference": 0.25, "mean_absolute_difference_as_percent_of_the_mean_size": 26.9, "mean_absolute_difference_in_changes_between_members_as_percent_of_their_mean_size": null}, "TASK against HSE06": {"on_each_member's_sign": {"agree": 2, "disagree": 0}, "on_each_pair's_order": {"agree": 0, "disagree": 0, "too_close_to_tell": 1}, "mean_difference": 0.065, "mean_absolute_difference_as_percent_of_the_mean_size": 7.0, "mean_absolute_difference_in_changes_between_members_as_percent_of_their_mean_size": null}, "r²SCAN against HSE06": {"on_each_member's_sign": {"agree": 2, "disagree": 0}, "on_each_pair's_order": {"agree": 0, "disagree": 0, "too_close_to_tell": 1}, "mean_difference": -0.22, "mean_absolute_difference_as_percent_of_the_mean_size": 23.7, "mean_absolute_difference_in_changes_between_members_as_percent_of_their_mean_size": null}}}, {"quantity": "the formation energy of charge +1, in eV, from the site with its H, with atoms exchanged with their elements and the Fermi level at the valence edge of In₀.₅Ga₀.₅As", "methods_and_checks": ["Plane-wave PAW DFT, with waves that fade out about a cutoff of 510 eV and end at 561, the one k-point (¼, ¼, ¼) and 0.01 eV of Gaussian smearing. The meta-GGA r²SCAN and the screened hybrid HSE06 each relaxed all the atoms, at a fixed lattice. Each cell is a periodic stack of 200 to 350 atoms or so, and a charge's images are corrected for in a model of layered dielectrics. Each charge has the lowest form that a search found near that site with the charge kept at the defect. Where a level lies outside the stack's gap, one of its charges is only metastable, and may lie several eV over a form that gives its carrier to the bands. A layer's band edges are calculated apart, in the same functional on a k-mesh, and lined up by the potential at its inner atoms. They are the bulk material's, and lack a thin layer's confinement, though a monolayer's are those of the lone sheet. A crystal's have r²SCAN's shift from spin–orbit coupling, which nothing else has, and a glass's lie in the tails of its bands. Against 10 measured levels of dangling bonds at Si and SiC under SiO₂, HSE06 was 0.58 eV off on average (28% of the gap). That failed our check, as it did no better between like cases than predicting no change. On Si its +1/0 levels were on average 0.31 eV too low (28%), and its 0/−1 levels 0.13 eV too high (12%). On SiC those of a C adatom over a second-layer C, which may not be the measured centre, were 2.01 eV too high (62%). Against 46 measured levels of main-group defects in bulk crystals, placed in the middle of such stacks' channels, HSE06 gave a value for 43, and was 0.13 eV off on average (7% of the gap). That missed our marks, but beat predicting no change between like cases. Against 24 measured levels of transition metals placed likewise, HSE06 was 0.18 eV off on average (13% of the gap). That passed our check. Against 9 measured levels in insulators, which are less surely assigned, HSE06 gave a value for 7, and was 0.54 eV off on average (8% of the insulator's calculated gap), mostly too low. That missed our marks, but beat predicting no change between like cases. Against 36 measured valence offsets at insulators, HSE06 was 0.73 eV off on average (36% of their size), mostly too low. That missed our marks, but beat predicting no change between like cases. HSE06's isotropic hyperfine couplings were a median of 22% from 9 measured ones. That missed our marks, but beat predicting no change between like cases. On Al₂O₃ on cation-terminated In₀.₅Ga₀.₅As(001): The disorder of so small a cell leaves a built-in field of about 0.5 V/nm in the film, in HSE06, which shifts its levels with depth."], "members": [{"member": "a dangling bond on Ga, backed by two As and one O, 0.3 Å into the In₀.₅Ga₀.₅As from interface 2, the lower cation-terminated (001) face of In₀.₅Ga₀.₅As under Al₂O₃ (at H122)", "HSE06": -0.45, "HISS": -0.51, "r²SCAN": -0.18}, {"member": "a dangling bond on Ga, backed by two As and one O, 0.4 Å into the In₀.₅Ga₀.₅As from interface 1, the upper cation-terminated (001) face of In₀.₅Ga₀.₅As under Al₂O₃ (at H114)", "HSE06": -0.05, "HISS": -0.1, "r²SCAN": 0.21}], "agreement": {"margin": 0.05, "all methods": {"on_each_member's_sign": {"agree": 1, "disagree": 1}, "on_each_pair's_order": {"agree": 1, "disagree": 0}}, "HISS against HSE06": {"on_each_member's_sign": {"agree": 1, "disagree": 0, "too_close_to_tell": 1}, "on_each_pair's_order": {"agree": 1, "disagree": 0}, "mean_difference": -0.055, "mean_absolute_difference_as_percent_of_the_mean_size": 22.0, "mean_absolute_difference_in_changes_between_members_as_percent_of_their_mean_size": 2.5}, "r²SCAN against HSE06": {"on_each_member's_sign": {"agree": 1, "disagree": 0, "too_close_to_tell": 1}, "on_each_pair's_order": {"agree": 1, "disagree": 0}, "mean_difference": 0.265, "mean_absolute_difference_as_percent_of_the_mean_size": 106.0, "mean_absolute_difference_in_changes_between_members_as_percent_of_their_mean_size": 2.5}}}, {"quantity": "the formation energy of charge 0, in eV, from the site with its H, with atoms exchanged with their elements", "methods_and_checks": ["Plane-wave PAW DFT, with waves that fade out about a cutoff of 510 eV and end at 561, the one k-point (¼, ¼, ¼) and 0.01 eV of Gaussian smearing. The meta-GGA r²SCAN and the screened hybrid HSE06 each relaxed all the atoms, at a fixed lattice. Each cell is a periodic stack of 200 to 350 atoms or so, and a charge's images are corrected for in a model of layered dielectrics. Each charge has the lowest form that a search found near that site with the charge kept at the defect. Where a level lies outside the stack's gap, one of its charges is only metastable, and may lie several eV over a form that gives its carrier to the bands. A layer's band edges are calculated apart, in the same functional on a k-mesh, and lined up by the potential at its inner atoms. They are the bulk material's, and lack a thin layer's confinement, though a monolayer's are those of the lone sheet. A crystal's have r²SCAN's shift from spin–orbit coupling, which nothing else has, and a glass's lie in the tails of its bands. Against 10 measured levels of dangling bonds at Si and SiC under SiO₂, HSE06 was 0.58 eV off on average (28% of the gap). That failed our check, as it did no better between like cases than predicting no change. On Si its +1/0 levels were on average 0.31 eV too low (28%), and its 0/−1 levels 0.13 eV too high (12%). On SiC those of a C adatom over a second-layer C, which may not be the measured centre, were 2.01 eV too high (62%). Against 46 measured levels of main-group defects in bulk crystals, placed in the middle of such stacks' channels, HSE06 gave a value for 43, and was 0.13 eV off on average (7% of the gap). That missed our marks, but beat predicting no change between like cases. Against 24 measured levels of transition metals placed likewise, HSE06 was 0.18 eV off on average (13% of the gap). That passed our check. Against 9 measured levels in insulators, which are less surely assigned, HSE06 gave a value for 7, and was 0.54 eV off on average (8% of the insulator's calculated gap), mostly too low. That missed our marks, but beat predicting no change between like cases. Against 36 measured valence offsets at insulators, HSE06 was 0.73 eV off on average (36% of their size), mostly too low. That missed our marks, but beat predicting no change between like cases. HSE06's isotropic hyperfine couplings were a median of 22% from 9 measured ones. That missed our marks, but beat predicting no change between like cases. On Al₂O₃ on cation-terminated In₀.₅Ga₀.₅As(001): The disorder of so small a cell leaves a built-in field of about 0.5 V/nm in the film, in HSE06, which shifts its levels with depth."], "members": [{"member": "a dangling bond on Ga, backed by two As and one O, 0.3 Å into the In₀.₅Ga₀.₅As from interface 2, the lower cation-terminated (001) face of In₀.₅Ga₀.₅As under Al₂O₃ (at H122)", "HSE06": 0.72, "HISS": 0.88, "r²SCAN": 0.69}, {"member": "a dangling bond on Ga, backed by two As and one O, 0.4 Å into the In₀.₅Ga₀.₅As from interface 1, the upper cation-terminated (001) face of In₀.₅Ga₀.₅As under Al₂O₃ (at H114)", "HSE06": 0.8, "HISS": 0.91, "r²SCAN": 0.77}], "agreement": {"margin": 0.05, "all methods": {"on_each_member's_sign": {"agree": 2, "disagree": 0}, "on_each_pair's_order": {"agree": 0, "disagree": 0, "too_close_to_tell": 1}}, "HISS against HSE06": {"on_each_member's_sign": {"agree": 2, "disagree": 0}, "on_each_pair's_order": {"agree": 0, "disagree": 0, "too_close_to_tell": 1}, "mean_difference": 0.135, "mean_absolute_difference_as_percent_of_the_mean_size": 17.8, "mean_absolute_difference_in_changes_between_members_as_percent_of_their_mean_size": 62.5}, "r²SCAN against HSE06": {"on_each_member's_sign": {"agree": 2, "disagree": 0}, "on_each_pair's_order": {"agree": 1, "disagree": 0}, "mean_difference": -0.03, "mean_absolute_difference_as_percent_of_the_mean_size": 3.9, "mean_absolute_difference_in_changes_between_members_as_percent_of_their_mean_size": 0.0}}}, {"quantity": "the formation energy of charge −1, in eV, from the site with its H, with atoms exchanged with their elements and the Fermi level at the valence edge of In₀.₅Ga₀.₅As", "methods_and_checks": ["Plane-wave PAW DFT, with waves that fade out about a cutoff of 510 eV and end at 561, the one k-point (¼, ¼, ¼) and 0.01 eV of Gaussian smearing. The meta-GGA r²SCAN and the screened hybrid HSE06 each relaxed all the atoms, at a fixed lattice. Each cell is a periodic stack of 200 to 350 atoms or so, and a charge's images are corrected for in a model of layered dielectrics. Each charge has the lowest form that a search found near that site with the charge kept at the defect. Where a level lies outside the stack's gap, one of its charges is only metastable, and may lie several eV over a form that gives its carrier to the bands. A layer's band edges are calculated apart, in the same functional on a k-mesh, and lined up by the potential at its inner atoms. They are the bulk material's, and lack a thin layer's confinement, though a monolayer's are those of the lone sheet. A crystal's have r²SCAN's shift from spin–orbit coupling, which nothing else has, and a glass's lie in the tails of its bands. Against 10 measured levels of dangling bonds at Si and SiC under SiO₂, HSE06 was 0.58 eV off on average (28% of the gap). That failed our check, as it did no better between like cases than predicting no change. On Si its +1/0 levels were on average 0.31 eV too low (28%), and its 0/−1 levels 0.13 eV too high (12%). On SiC those of a C adatom over a second-layer C, which may not be the measured centre, were 2.01 eV too high (62%). Against 46 measured levels of main-group defects in bulk crystals, placed in the middle of such stacks' channels, HSE06 gave a value for 43, and was 0.13 eV off on average (7% of the gap). That missed our marks, but beat predicting no change between like cases. Against 24 measured levels of transition metals placed likewise, HSE06 was 0.18 eV off on average (13% of the gap). That passed our check. Against 9 measured levels in insulators, which are less surely assigned, HSE06 gave a value for 7, and was 0.54 eV off on average (8% of the insulator's calculated gap), mostly too low. That missed our marks, but beat predicting no change between like cases. Against 36 measured valence offsets at insulators, HSE06 was 0.73 eV off on average (36% of their size), mostly too low. That missed our marks, but beat predicting no change between like cases. HSE06's isotropic hyperfine couplings were a median of 22% from 9 measured ones. That missed our marks, but beat predicting no change between like cases. On Al₂O₃ on cation-terminated In₀.₅Ga₀.₅As(001): The disorder of so small a cell leaves a built-in field of about 0.5 V/nm in the film, in HSE06, which shifts its levels with depth."], "members": [{"member": "a dangling bond on Ga, backed by two As and one O, 0.3 Å into the In₀.₅Ga₀.₅As from interface 2, the lower cation-terminated (001) face of In₀.₅Ga₀.₅As under Al₂O₃ (at H122)", "HSE06": 1.64, "HISS": 2.07, "r²SCAN": 1.37}, {"member": "a dangling bond on Ga, backed by two As and one O, 0.4 Å into the In₀.₅Ga₀.₅As from interface 1, the upper cation-terminated (001) face of In₀.₅Ga₀.₅As under Al₂O₃ (at H114)", "HSE06": 1.74, "HISS": 2.08, "r²SCAN": 1.5}], "agreement": {"margin": 0.05, "all methods": {"on_each_member's_sign": {"agree": 2, "disagree": 0}, "on_each_pair's_order": {"agree": 0, "disagree": 0, "too_close_to_tell": 1}}, "HISS against HSE06": {"on_each_member's_sign": {"agree": 2, "disagree": 0}, "on_each_pair's_order": {"agree": 0, "disagree": 0, "too_close_to_tell": 1}, "mean_difference": 0.385, "mean_absolute_difference_as_percent_of_the_mean_size": 22.8, "mean_absolute_difference_in_changes_between_members_as_percent_of_their_mean_size": 90.0}, "r²SCAN against HSE06": {"on_each_member's_sign": {"agree": 2, "disagree": 0}, "on_each_pair's_order": {"agree": 1, "disagree": 0}, "mean_difference": -0.255, "mean_absolute_difference_as_percent_of_the_mean_size": 15.1, "mean_absolute_difference_in_changes_between_members_as_percent_of_their_mean_size": 30.0}}}]}